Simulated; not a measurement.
{"formula": "La2Ag3", "space_group": "I4/mmm", "property": "plasma frequency and Fermi velocity", "method": {"name": "r²SCAN", "program": "The DFT code and BoltzTraP2 26.3.1", "known_error": "In our tests on 28 metals, its plasma frequencies missed the measured ones by 13% in the median and were mostly too high, most of all in the magnets Fe and FeSn, at 1.7 and 2.6 times the measured."}, "notes": ["BoltzTraP2 interpolated the bands from 387 irreducible k-points. The sums over the Fermi surface are at 300 K, without spin–orbit coupling. The plasma frequency is Drude's, unscreened. All electrons are taken to have one mean free path λ, which isn't calculated. Correlations that make electrons heavier are left out."], "structure": {"cell": {"a": 3.783, "c": 17.833}, "sites": [["La", "4e", 0, 0, 0.391], ["Ag", "2a", 0, 0, 0], ["Ag", "4e", 0, 0, 0.2132]], "relaxed_in": "r²SCAN", "starting_structure": "a calculated one from the Alexandria database"}, "values": {"plasma_frequency_eV": 3.67, "rms_fermi_velocity_1e5_m_per_s": 4.06, "resistivity_times_mean_free_path_1e-16_ohm_m2": 16.4, "lowest_plasma_frequency_eV": 3.16, "highest_plasma_frequency_eV": 3.9, "resistivity_times_mean_free_path_along_best_axis_1e-16_ohm_m2": 14.6, "resistivity_times_mean_free_path_along_worst_axis_1e-16_ohm_m2": 22.2}, "ground_state": {"method": "r²SCAN", "program": "dft", "energy_above_hull_meV_per_atom": 47, "magnetic_order": "none"}, "notes_on_the_results": {"notes": ["The plasma frequency is 3.90 eV in the ab plane and 3.16 along c, with a root mean square of 3.67. On their own k-mesh, these sums have 0.80 states per eV and atom at the Fermi level.", "The resistivity times λ is 14.6 × 10⁻¹⁶ Ω m² in the ab plane and 22.2 along c, with a harmonic mean of 16.4.", "The remaining notes are on the crystal's structure and ground state.", "Another structure of this formula, one from Alexandria in space group Cmcm, lies 28 meV per atom below the crystal."]}, "run_times": {"this_property": ["r²SCAN single point with band energies, 4 runs (5 atoms, 512 k-points): from 13 s (bands at 65 k-points) to 54 s (bands at 320 k-points) on 4 vCPUs (Intel Xeon), summing to 2.1 min.", "r²SCAN single point with band energies (5 atoms, 512 k-points, bands at 387 k-points): 11 s on 16 vCPUs (AMD EPYC).", "BoltzTraP2, band interpolation and Boltzmann transport, 3 runs (5 atoms, 4 bands): from 4 s (65 irreducible k-points) to 4 s (387 irreducible k-points) on 4 vCPUs (AMD EPYC), summing to 12 s.", "Together these used 12 vCPU-minutes."]}}